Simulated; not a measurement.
{"formula": "TlSbP2Se6", "space_group": "P2_1", "property": "point defect", "of": {"defect": "N on Se's site", "site": ["Se", "2a", 0.1533, 0.4147, 0.5238]}, "method": {"name": "HSE06 supercell at one k-point, with the atoms held where r²SCAN+rVV10 left them after a search in PBEsol, and corrected for its size", "program": "VASP 6.6.1, with our DFT code for the band gap and the permittivities, and pydefect 0.10.1 for the correction"}, "notes": ["Only the nearest neighbours are listed, so longer bonds may be left out.", "The remaining notes are on the crystal's structure and ground state.", "The gap in r²SCAN+rVV10 is typically 20 to 30% too narrow, by our tests."], "caution": "Some of these results are doubtful; see the notes after them.", "values": {"host_band_gap_eV": 2.07, "stable_charges": null, "transition_levels": [{"charges": "0/-1", "above_valence_band_eV": null, "below_conduction_band_eV": null}, {"charges": "-1/-3", "above_valence_band_eV": null, "below_conduction_band_eV": null}]}, "structure": {"cell": {"a": 6.867, "b": 7.917, "c": 9.946, "beta": 90.57}, "sites": [["Tl", "2a", 0.1873, 0, 0.0028], ["Sb", "2a", 0.3176, 0.7172, 0.4847], ["P", "2a", 0.1943, 0.2945, 0.3213], ["P", "2a", 0.3017, 0.5068, 0.1902], ["Se", "2a", 0.0768, 0.7011, 0.7634], ["Se", "2a", 0.086, 0.7041, 0.2254], ["Se", "2a", 0.1533, 0.4147, 0.5238], ["Se", "2a", 0.3394, 0.4115, 0.9924], ["Se", "2a", 0.4214, 0.0967, 0.3208], ["Se", "2a", 0.4315, 0.0873, 0.6967]], "relaxed_in": "r²SCAN+rVV10", "starting_structure": "a calculated one from the Materials Project"}, "ground_state": {"method": "r²SCAN+rVV10", "program": "our DFT code", "energy_above_hull_meV_per_atom": 0, "magnetic_order": "none"}, "notes_on_the_results": {"notes": ["Charges from +3 to −3 were calculated, in a supercell of 60 atoms whose images lie 10.5 Å apart. There, at one mean-value k-point, away from Γ, VASP relaxed 27 defect structures with PBEsol, and then, with r²SCAN+rVV10, the best at each charge that the defect held. A relaxation stops, often at its first step in the second functional, once it is predicted to gain under 4 meV more in the first or 8 meV in the second, and that gain is counted. One that runs out of steps may have up to 50 meV left. The size correction (after Kumagai and Oba) uses a static permittivity of 14 to 27 by axis. Of three sites it is on the one that is lowest at a charge of −1, by 0.26 and 0.70 eV in PBEsol. Its other charges were started only there, and on another site its levels may differ. Of the six sites that Se has, only three were calculated.", "VASP then ran HSE06 on five of the defect's structures and on the perfect cell, with the atoms held. Those are the states that were stable in r²SCAN or might become so, and the hybrid hasn't tested any other charge. The valence-band top is the perfect cell's highest level, moved by r²SCAN's step from its k-point to the true top, and the gap of 2.1 eV is HSE06's by our DFT code. These values leave out spin–orbit coupling, which narrows the ground state's gap by 0.08 eV.", "The study in r²SCAN has these doubts. At a charge of −3, but for the move of the conduction-band bottom to HSE06's, electrons are bound hardly more deeply than in the perfect crystal, if at all, and may lie on the host. So that charge isn't counted. Whether a charge more negative than −1 is stable isn't known, since that turns on an energy that this method can't give. The hybrid ran only on its structures, so a level beside a charge of −3 isn't settled here either.", "As the Fermi level rises through the gap, the defect's charge seems to go from 0 to −1, then −3. (0/−1) isn't settled: at a charge of 0, its hole might trap itself in so polar a crystal, and no distortion that would trap it was calculated. (−1/−3) isn't settled, and came out 1.75 eV above the valence-band top and 0.33 eV below the conduction-band bottom. It takes more than one electron at once (negative U), and there the charge −2 lies 0.21 eV higher. It isn't known whether the defect can turn positive.", "Counting from the valence-band top, the study from r²SCAN+rVV10's energies, in the same gap, has (0/−1) not settled; (−1/−3) at 1.61 eV. Not all of that study's levels are settled.", "At a charge of −1, it has 1 P at 1.64 Å and 1 Sb at 2.13 Å, where Se had 1 P at 2.25 Å and 1 Sb at 2.68 Å, and lies 1.1 Å off the site. At a charge of −3, it has 1 P at 1.68 Å and 1 Sb at 2.11 Å, where Se had 1 P at 2.25 Å and 1 Sb at 2.68 Å, and lies 1.1 Å off the site, and one Sb atom has moved 1.1 Å off its site."], "on_the_method": {"known_error": "Only two deep acceptors' levels were checked, which were 0.06 and 0.13 eV deeper than measured."}}, "run_times": {"this_property": ["Our DFT code, r²SCAN single point (20 atoms, 24 k-points): 30 s on 4 vCPUs (AMD EPYC).", "Our DFT code, r²SCAN single point (20 atoms, 72 k-points): 20 s on 16 vCPUs (AMD EPYC).", "Our DFT code, r²SCAN single point with band energies, 3 runs (20 atoms, 24 k-points): from 17 s (bands at 20 k-points) to 26 s (bands at 54 k-points) on 16 vCPUs (AMD EPYC), summing to 62 s.", "Our DFT code, r²SCAN single point with band energies (20 atoms, 36 k-points, bands at 4 k-points): 58 s on 4 vCPUs (Intel Xeon).", "Our DFT code, HSE06 single point with band energies (20 atoms, 24 k-points, bands at 4 k-points): 6.2 min on 32 vCPUs (Intel Xeon).", "Our DFT code, r²SCAN DFPT Γ-point phonons, permittivity and Born charges with their ground state (20 atoms, 36 k-points, further k-points of its own for the field's response): 3.2 min on 16 vCPUs (Intel Xeon).", "pydefect, finite-size charge corrections, 50 runs: 1 to 8 s each on 4 vCPUs, summing to 2.2 min.", "Its runs, timed or not, include those on the perfect crystal, and the semilocal search for the defect's structures."]}}